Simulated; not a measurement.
{"formula": "Y5AlS4", "space_group": "I4/m", "property": "Bader charges", "method": {"name": "r²SCAN, with Bader's analysis of the density", "program": "our DFT code", "known_error": "In our tests on over 100 crystals, our DFT code's and VASP's mean charges of an element differed by 0.01 e in the median, and by about 0.3 e at most, in perchlorates, where our DFT code's match a calculation with all the electrons."}, "notes": ["Sites are numbered by element in the order of the structure's list, and are given only where an element's atoms differ by 0.05 e or more.", "A Bader charge is not an oxidation state: in a salt it's usually smaller, and in an alloy it also counts how the atoms share the space.", "Our own script averages the atoms' charges, and gives any maximum of the density on a bond between two like atoms of a non-metal or metalloid to those atoms.", "Electrons between the atoms, as in an electride, count as an atom's unless the density has a maximum there."], "structure": {"cell": {"a": 8.93, "c": 5.628}, "sites": [["Y", "2a", 0, 0, 0], ["Y", "8h", 0.1968, 0.399, 0], ["Al", "2b", 0, 0, 0.5], ["S", "8h", 0.1003, 0.697, 0]], "relaxed_in": "r²SCAN", "starting_structure": "a calculated one from the Alexandria database"}, "values": {"mean_charges_e": {"Y": 1.68, "Al": -1.86, "S": -1.63}, "charges_of_unlike_sites_e": {"Y1": 1.55, "Y2": 1.71}, "mean_basin_volumes_Å3": {"Y": 16.1, "Al": 32.9, "S": 27.8}}, "ground_state": {"method": "r²SCAN", "program": "our DFT code", "energy_above_hull_meV_per_atom": 34, "magnetic_order": "none"}, "run_times": {"this_property": ["Our DFT code, r²SCAN single point with Bader charges (10 atoms, 384 k-points): 22 s on 4 vCPUs (AMD EPYC)."]}}